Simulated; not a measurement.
{"formula": "Au2Sn", "space_group": "Pnma", "property": "orbital make-up of the electronic states", "method": {"name": "r²SCAN, with Löwdin's projections of the states", "program": "our DFT code", "known_error": "In our tests on 61 crystals, our DFT code and VASP agreed within 0.05 eV on a centre and 1 point on a share nine times in ten, but another choice of orbitals often changes a share by 10 to 60% of itself, and typically moves a centre by 0.1 eV, or by 0.3 for an early metal's d and 0.7 for a metal's p."}, "notes": ["Our DFT code projects the states on free atoms' orbitals, made orthogonal by Löwdin's method, and our own script averages over energy, so counts and shares are approximate.", "A shell's centre is the mean energy of the middle 80% of its filled states, over all its element's atoms, and its marks are the means around their 10% and 90% points. Its count includes its share of the bonds, so a formally empty shell has one too.", "Energies are from the Fermi level, and states are counted down to −12 eV, or −17 for Sn 5s and Sn 5p. A shell may have gaps between its marks, so its centre is a mean and needn't be a level. Weight in a distant band can pull a mark far out, and the centre too.", "Densities of states are of both spins, and are converged to about 5%, except beside narrow peaks and in dips. Those at the Fermi level are averaged over about 0.1 eV, so beside a steep edge they take in its tail.", "The rest of the states lies in shells that aren't named, such as most elements' outer s, or in no orbital, as between the atoms. Most metals' empty p shells aren't projected on, so their neighbours' counts and shares take in part of that weight.", "These states are calculated without spin–orbit coupling, which would split Au 5d and Sn 5p."], "structure": {"cell": {"a": 5.593, "b": 3.806, "c": 11.725}, "sites": [["Au", "4c", 0.0583, 0.25, 0.23], ["Au", "4c", 0.2503, 0.25, 0.8898], ["Sn", "4c", 0.2407, 0.25, 0.5684]], "relaxed_in": "r²SCAN", "starting_structure": "a calculated one from the Alexandria database"}, "values": {"filled_shells": {"Au 5d": {"electrons_per_atom": 9.7, "centre_eV": -4.7, "lower_mark_eV": -6.2, "upper_mark_eV": -3.0}, "Sn 5s": {"electrons_per_atom": 1.7, "centre_eV": -6.99, "lower_mark_eV": -9.9, "upper_mark_eV": -1.5}, "Sn 5p": {"electrons_per_atom": 2.5, "centre_eV": -3.86, "lower_mark_eV": -7.3, "upper_mark_eV": -0.7}}, "states_at_the_fermi_level_per_eV_per_atom": 0.33, "mean_states_per_eV_per_atom_in_ranges_from_the_fermi_level": {"−1.5 to 0 eV": 0.35, "−0.3 to 0 eV": 0.33, "0 to 0.3 eV": 0.36, "0 to 1.5 eV": 0.37}, "shares_at_the_fermi_level_percent": {"Sn 5p": 44, "Au 5d": 18, "Sn 5s": 10, "the rest": 28}, "states_at_the_fermi_level_per_eV_per_atom_of_its_element": {"Au 5d": 0.09, "Sn 5s": 0.098, "Sn 5p": 0.43}}, "ground_state": {"method": "r²SCAN", "program": "our DFT code", "energy_above_hull_meV_per_atom": 19, "magnetic_order": "none"}, "notes_on_the_results": {"notes": ["Within 1.5 eV of the Fermi level the density of states, per eV and atom and averaged over about 0.1 eV, is highest (0.44) at the lower end of that range. Within 1.5 eV of the Fermi level it is lowest (0.28) at −0.55 eV."]}, "run_times": {"this_property": ["Our DFT code, r²SCAN single point with density of states (12 atoms, 189 k-points, 1,224-point k-mesh for the density of states): 83 s on 16 vCPUs (Intel Xeon)."]}}